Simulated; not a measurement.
{"formula": "C18H10BF2N3", "space_group": "P-1", "property": "electric field gradients and quadrupole couplings", "method": {"name": "r²SCAN+rVV10", "program": "dft", "known_error": "In our tests on 74 crystals, 83 quadrupole couplings of various elements lay typically 10% from the measured ones, and within 25% four times in five, though small ones can be far off."}, "notes": ["The gradients are for atoms at rest. Vzz is the tensor's principal value of largest size. A coupling is the size of eQVzz/h, for the isotope's tabulated quadrupole moment Q (Stone, IAEA, INDC(NDS)-0833, 2021). A site's number counts its element's sites in the structure's order.", "Our tests had no ²H, and no ¹⁴N in a molecule. Where water or a CH₃, NH₃ or NH₄ group turns, a measured coupling is an average, and can be far smaller."], "caution": "Some of these results are doubtful; see the notes after them.", "structure": {"cell": {"a": 7.17, "b": 9.019, "c": 11.394, "alpha": 80.47, "beta": 71.76, "gamma": 68.66}, "sites": [["C", "2i", 0.1956, 0.3342, 0.0383], ["C", "2i", 0.2107, 0.2753, 0.9295], ["C", "2i", 0.2064, 0.2389, 0.1489], ["C", "2i", 0.2359, 0.6244, 0.6271], ["C", "2i", 0.236, 0.4979, 0.5707], ["C", "2i", 0.2287, 0.08, 0.1479], ["C", "2i", 0.237, 0.113, 0.9253], ["C", "2i", 0.2437, 0.7637, 0.5583], ["C", "2i", 0.2415, 0.0234, 0.0373], ["C", "2i", 0.2469, 0.5172, 0.4472], ["C", "2i", 0.2464, 0.9416, 0.2358], ["C", "2i", 0.2511, 0.7797, 0.4326], ["C", "2i", 0.2495, 0.9255, 0.3592], ["C", "2i", 0.2545, 0.0521, 0.4142], ["C", "2i", 0.2651, 0.0279, 0.8232], ["C", "2i", 0.2661, 0.8611, 0.0541], ["C", "2i", 0.2965, 0.8662, 0.8398], ["C", "2i", 0.296, 0.7784, 0.9551], ["H", "2i", 0.1783, 0.4584, 0.039], ["H", "2i", 0.2036, 0.3544, 0.8472], ["H", "2i", 0.1999, 0.2914, 0.2296], ["H", "2i", 0.2275, 0.3866, 0.6204], ["H", "2i", 0.2308, 0.6124, 0.7241], ["H", "2i", 0.2424, 0.8644, 0.599], ["H", "2i", 0.2511, 0.4226, 0.3982], ["H", "2i", 0.2658, 0.0886, 0.7325], ["H", "2i", 0.3288, 0.8003, 0.7606], ["H", "2i", 0.3254, 0.6514, 0.9613], ["B", "2i", 0.2783, 0.6488, 0.2376], ["N", "2i", 0.2549, 0.6537, 0.3792], ["N", "2i", 0.2608, 0.1535, 0.4623], ["N", "2i", 0.2638, 0.8146, 0.1779], ["F", "2i", 0.1201, 0.6021, 0.2261], ["F", "2i", 0.4701, 0.5352, 0.1867]], "relaxed_in": "r²SCAN+rVV10", "starting_structure": "a measured one from the Crystallography Open Database"}, "values": {"sites": {"C1": {"Vzz_1e21_V_per_m2": 2.88, "asymmetry": 0.16}, "C2": {"Vzz_1e21_V_per_m2": 3.32, "asymmetry": 0.13}, "C3": {"Vzz_1e21_V_per_m2": 3.41, "asymmetry": 0.08}, "C4": {"Vzz_1e21_V_per_m2": 4.02, "asymmetry": 0.02}, "C5": {"Vzz_1e21_V_per_m2": 2.67, "asymmetry": 0.09}, "C6": {"Vzz_1e21_V_per_m2": 1.91, "asymmetry": 0.98}, "C7": {"Vzz_1e21_V_per_m2": 2.81, "asymmetry": 0.04}, "C8": {"Vzz_1e21_V_per_m2": 2.45, "asymmetry": 0.36}, "C9": {"Vzz_1e21_V_per_m2": 2.41, "asymmetry": 0.14}, "C10": {"Vzz_1e21_V_per_m2": -3.42, "asymmetry": 0.81}, "C11": {"Vzz_1e21_V_per_m2": -2.46, "asymmetry": 0.98}, "C12": {"Vzz_1e21_V_per_m2": -2.66, "asymmetry": 0.73}, "C13": {"Vzz_1e21_V_per_m2": 1.5, "asymmetry": 0.77}, "C14": {"Vzz_1e21_V_per_m2": -3.53, "asymmetry": 0.08}, "C15": {"Vzz_1e21_V_per_m2": 2.46, "asymmetry": 0.25}, "C16": {"Vzz_1e21_V_per_m2": -3.01, "asymmetry": 0.07}, "C17": {"Vzz_1e21_V_per_m2": 2.74, "asymmetry": 0.19}, "C18": {"Vzz_1e21_V_per_m2": 2.61, "asymmetry": 0.16}, "H1": {"Vzz_1e21_V_per_m2": 2.89, "asymmetry": 0.05, "isotope": "2H", "quadrupole_coupling_size_MHz": 0.2, "highest_NQR_line_MHz": 0.152}, "H2": {"Vzz_1e21_V_per_m2": 2.91, "asymmetry": 0.06, "isotope": "2H", "quadrupole_coupling_size_MHz": 0.201, "highest_NQR_line_MHz": 0.154}, "H3": {"Vzz_1e21_V_per_m2": 2.88, "asymmetry": 0.04, "isotope": "2H", "quadrupole_coupling_size_MHz": 0.199, "highest_NQR_line_MHz": 0.151}, "H4": {"Vzz_1e21_V_per_m2": 2.9, "asymmetry": 0.07, "isotope": "2H", "quadrupole_coupling_size_MHz": 0.201, "highest_NQR_line_MHz": 0.154}, "H5": {"Vzz_1e21_V_per_m2": 2.82, "asymmetry": 0.06, "isotope": "2H", "quadrupole_coupling_size_MHz": 0.195, "highest_NQR_line_MHz": 0.149}, "H6": {"Vzz_1e21_V_per_m2": 2.86, "asymmetry": 0.09, "isotope": "2H", "quadrupole_coupling_size_MHz": 0.197, "highest_NQR_line_MHz": 0.153}, "H7": {"Vzz_1e21_V_per_m2": 2.79, "asymmetry": 0.07, "isotope": "2H", "quadrupole_coupling_size_MHz": 0.193, "highest_NQR_line_MHz": 0.148}, "H8": {"Vzz_1e21_V_per_m2": 2.85, "asymmetry": 0.07, "isotope": "2H", "quadrupole_coupling_size_MHz": 0.197, "highest_NQR_line_MHz": 0.152}, "H9": {"Vzz_1e21_V_per_m2": 2.97, "asymmetry": 0.07, "isotope": "2H", "quadrupole_coupling_size_MHz": 0.205, "highest_NQR_line_MHz": 0.157}, "H10": {"Vzz_1e21_V_per_m2": 2.89, "asymmetry": 0.06, "isotope": "2H", "quadrupole_coupling_size_MHz": 0.2, "highest_NQR_line_MHz": 0.153}, "B": {"Vzz_1e21_V_per_m2": -0.38, "asymmetry": 0.08, "Vzz_axis": "towards a neighbouring N", "isotope": "11B", "quadrupole_coupling_size_MHz": 0.377, "highest_NQR_line_MHz": 0.189}, "N1": {"Vzz_1e21_V_per_m2": 3.55, "asymmetry": 0.44, "isotope": "14N", "quadrupole_coupling_size_MHz": 1.76, "highest_NQR_line_MHz": 1.51}, "N2": {"Vzz_1e21_V_per_m2": -7.41, "asymmetry": 0.49, "isotope": "14N", "quadrupole_coupling_size_MHz": 3.66, "highest_NQR_line_MHz": 3.2}, "N3": {"Vzz_1e21_V_per_m2": 5.08, "asymmetry": 0.79, "isotope": "14N", "quadrupole_coupling_size_MHz": 2.51, "highest_NQR_line_MHz": 2.38}, "F1": {"Vzz_1e21_V_per_m2": 14.8, "asymmetry": 0.08}, "F2": {"Vzz_1e21_V_per_m2": 14.8, "asymmetry": 0.08}}}, "ground_state": {"method": "r²SCAN+rVV10", "program": "dft", "energy_above_hull_meV_per_atom": 219, "magnetic_order": "none"}, "notes_on_the_results": {"notes": ["By Löwdin's projections, B's p orbital along the axis of Vzz holds 0.62 electrons, and the two across it 0.54 each on average. These counts move charge from anions to cations, so they compare only between sites with like neighbours, and to about 0.03 electron. In our tests an imbalance of under 0.2 electron followed the gradient poorly.", "Where the asymmetry is near 1, Vzz's sign and axis say little.", "The remaining notes are on the crystal's structure and ground state.", "Its volume ends 6% smaller than in the measured structure from which it began. The calculation leaves out thermal and zero-point expansion.", "In our tests on crystals of molecules, so narrow a gap in r²SCAN+rVV10 was typically 25 to 40% narrower than HSE06's, which may itself be too narrow."]}, "run_times": {"this_property": ["r²SCAN+rVV10 single point with electric field gradients (68 atoms, 72 k-points): 43 s on 16 vCPUs (Intel Xeon).", "r²SCAN+rVV10 single point (68 atoms, 72 k-points): 85 s on 16 vCPUs (Intel Xeon).", "Together these used 34 vCPU-minutes."]}}